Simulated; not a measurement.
{"formula": "Y2O2S", "space_group": "P-3m1", "property": "point defect", "of": {"defect": "interstitial S"}, "method": {"name": "r²SCAN supercell at one k-point, searched from several starting structures in PBEsol, corrected for its size, and set against HSE06's band edges", "program": "VASP 6.6.1, with our DFT code for the band edges and the permittivity, and pydefect 0.10.1 for the correction"}, "notes": ["Charges from +2 to −2 were calculated, in a supercell of 60 atoms whose images lie 10.1 Å apart. There, at one mean-value k-point, away from Γ, VASP relaxed 22 defect structures with PBEsol, and then, with r²SCAN, the best at each charge that the defect held. A relaxation stops, often at its first step in the second functional, once it is predicted to gain under 4 meV more in the first or 8 meV in the second, and that gain is counted. One that runs out of steps may have up to 50 meV left. The size correction (after Kumagai and Oba) uses a static permittivity of 13.1 to 13.6 by axis.", "O₂ is taken as no richer than at 1000 K and 1 bar, and all else is at 0 K.", "Only its likeliest places were calculated, so a lower one may have been missed. Only the nearest neighbours are listed, so longer bonds may be left out. HSE06 often makes so wide a gap too narrow, by a few tenths of an eV or, in the widest, by over 2 eV, so levels may lie further from one edge or both than is given, and one just inside the true gap may be missed. The edges' error also passes into the formation energies of charged states, and of those with a shallow or localised carrier.", "The remaining notes are on the crystal's structure and ground state.", "The gap in r²SCAN is typically 20 to 30% too narrow, by our tests."], "caution": "Some of these results are doubtful; see the notes after them.", "structure": {"cell": {"a": 3.792, "c": 6.6}, "sites": [["Y", "2d", "1/3", "2/3", 0.2831], ["O", "2d", "1/3", "2/3", 0.6292], ["S", "1a", 0, 0, 0]], "relaxed_in": "r²SCAN", "starting_structure": "a calculated one from the Materials Project"}, "values": {"host_band_gap_eV": 4.14, "stable_charges": [0, -2], "further_charges_may_be_stable": true, "transition_levels": [{"charges": "0/-2", "above_valence_band_eV": 2.48, "below_conduction_band_eV": 1.66}], "formation_energy_with_fermi_level_at_valence_band_top_eV": {"0": 3.44, "-2": 8.41}, "formation_energy_with_fermi_level_in_mid_gap_eV": 3.44, "growth_for_these_energies": {"favours_the_defect": "most", "chemical_potentials_from_elements_at_0_K_eV": {"S": 0.0}, "in_equilibrium_with": ["elemental S"]}, "opposite_growth": {"chemical_potentials_from_elements_at_0_K_eV": {"S": -4.67}, "in_equilibrium_with": ["elemental Y", "solid Y₂O₃ from the Materials Project"], "adds_to_formation_energy_eV": 4.67}}, "ground_state": {"method": "r²SCAN", "program": "our DFT code", "energy_above_hull_meV_per_atom": 0, "magnetic_order": "none"}, "notes_on_the_results": {"notes": ["Aligned by the mean electrostatic potential, HSE06's valence-band top lies 0.45 eV below r²SCAN's, and its conduction-band bottom 0.27 eV above r²SCAN's, whose gap is 3.42 eV with the supercell's settings. Unless it is said below, a deep level stays put while those edges move, so its depth changes by that edge's shift.", "The level (0/−2) takes more than one electron at once (negative U), and there the charge −1 lies 0.46 eV higher with its hole self-trapped (and its self-interaction taken out).", "At a charge of −2, it has 6 Y at 2.59 Å and 6 O at 2.62 Å. At a charge of 0, it has 1 S at 1.97 Å, and one S atom has moved 1.0 Å away from it.", "The following capture's numbers are only for information, and aren't settled, since one of its two states is never stable. At a charge of −1 the defect can capture an electron from the conduction-band bottom, which frees 2.11 eV. The atoms then move, by 2.4 amu^½ Å in mass-weighted distance, and give 0.95 eV to phonons, so the emission peaks at 1.17 eV. Of that relaxation, 0.25 eV is the correction for the cell's size, mostly for the ions' polarisation beyond it. The motion and its forces are only those within the cell. By the forces that set off that motion, the phonons' mean energy is 61 meV, and so the Huang–Rhys factor is 16. That makes the band 0.57 eV wide at half its height in the cold, and 0.62 eV at 300 K. The two states' parabolas cross 0.36 eV up, which is the classical barrier to capture without light. Any error in HSE06's gap passes into these energies. This capture is at the level (−1/−2), 2.03 eV above the valence-band top and 2.11 eV below the conduction-band bottom. That isn't among the levels above, since the state at a charge of −1 misses being stable by 0.46 eV where it comes nearest. In that state the hole traps itself. 36% of its orbital is on one S, with 29% in all on two O nearby. The S's 6 bonds to Y, of 2.59 Å, lengthen by 0.05 Å.", "At a charge of +1, r²SCAN's own state would be stable. It is left out, since this method can't put a further hole's energy on the same footing as the trapped first one's, so the defect may well turn positive.", "These further numbers aren't settled. States at a charge of +2 and +1 aren't counted, since this method can't put a further, loosely held hole on the same footing as the trapped first one. If they are counted, then by r²SCAN's own states, at +2, +1, 0, −1 and −2, without the trapped one, (+2/+1) lies 0.44 eV above the valence-band top, and (+1/0) lies 1.01 eV above the valence-band top.", "With the Fermi level at the valence-band top, the formation energy is 6.38 eV at a charge of −1. By these runs that charge is never stable."], "on_the_method": {"known_error": "This sort of defect wasn't checked systematically, but donors' levels deeper than 0.1 eV were 0.4 eV from measured ones on average, and anion vacancies' 0.6 eV; formation energies were 0.5 eV off for Schottky and Frenkel pairs, nearly all in halides, and a like calculation of neutral oxygen vacancies was 0.8 eV off."}}, "run_times": {"this_property": ["Our DFT code, r²SCAN single point (5 atoms, 144 k-points): 5 s on 4 vCPUs (Intel Xeon).", "Our DFT code, HSE06 single point with band energies (5 atoms, 75 k-points, bands at 3 k-points): 10 s on 16 vCPUs (AMD EPYC).", "Our DFT code, r²SCAN single point with band energies (5 atoms, 288 k-points, bands at 4 k-points): 6 s on 4 vCPUs (AMD EPYC).", "Our DFT code, r²SCAN DFPT Γ-point phonons, permittivity and Born charges with their ground state (5 atoms, 144 k-points, further k-points of its own for the field's response): 19 s on 4 vCPUs (AMD EPYC).", "pydefect, finite-size charge corrections, 24 runs: 2 to 5 s each on 4 vCPUs, summing to 61 s.", "Its runs, timed or not, include those on the perfect crystal, and any on an element, but not those behind its hull of competing phases."]}}